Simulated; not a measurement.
{"material": "HfO2 with La on 3.12% of the cation sites, Sc on 3.12% of the cation sites and compensating vacancies on 1.56% of the O sites, stress-free", "series": ["HfO2 with 1 La on cation sites, 1 X on cation sites and 1 anion vacancy, in a cell of 32 formula units, stress-free: the element X changes", "Fluorite oxides with 1 La on cation sites, 1 Sc on cation sites and 1 anion vacancy, in a cell of 32 formula units, stress-free: the host changes", "HfO2 with 1 X on cation sites, 1 Sc on cation sites and 1 anion vacancy, in a cell of 32 formula units, stress-free: the element X changes", "HfO2 with n La on cation sites, n Sc on cation sites and n anion vacancies, in a cell of 32 formula units, stress-free: the number n changes"], "method": "Plane-wave PAW DFT in our DFT code, with static nuclei, in a neutral periodic cell of 32 formula units, Hf30LaScO63. Structures were searched with the learned potential PET-MAD, which also proposed the steps, and relaxed on r²SCAN+rVV10's forces at the k-point (¼, ¼, ¼). Values in r²SCAN, PBEsol and LDA are each relaxed again in that functional, on its own lattice, and HSE06's are single points on the r²SCAN+rVV10 structures. Energies, gaps and charges are taken on four k-points that include Γ, after a search for lower electronic states, which also tries spin in the main method, and in the others if the gap is narrow. A gap is between the last filled and the first empty level there, a defect's included. The smooth cutoff is centred at 570 eV, or 510 eV in HSE06. The cell's edges are free and its angles held, but for the monoclinic phase's own. The polar phase's long axis is a, its polar and spacer layers alternate along b, and its polar axis is c. Space groups are those of the pure oxides. Each phase was tested for a plateau by relaxing its atoms further, towards 0.001 eV/Å, and then its cell if they moved, and any fall of over 0.5 meV per formula unit was kept. The cations are in one fixed quasi-random arrangement. Coordinations are Hoppe's effective ones, with their weighted bond lengths. PET-MAD tried each compensating vacancy or guest anion on each site in turn, separately in each stress-free phase. The search for the tetragonal phase leans against forms in which Hf and Zr lose their eighth bond, and of two searches for a sevenfold phase, one that keeps it whole is preferred to one that half collapses. Two cells' levels are lined up by the mean electrostatic potential at their O atoms. There is no vibrational, surface or interface energy.", "known_errors": ["The checks against measurements give mean differences, for r²SCAN+rVV10 unless another method is named. Our marks were set beforehand. A value's is in brackets, and changes between compositions or stresses have to be within 50% of their size, with 80% going the right way.", "The polar phase's lattice constants, against measured ones of HfO2 with Ce, Y or Zr and of ZrO2: 0.6% off on 16 values (mark 1%). This met our marks.", "The HSE06 gap, against a film of Hf0.5Zr0.5O2: 6% too high on 1 value (mark 10%). This met our marks.", "The tetragonal phase's energy over the monoclinic's at 0 K, against the heats of that change in hot HfO2 and ZrO2: 28% too high on 2 values (mark 30%); the change is 98% off. This missed our marks.", "Whether the dopants with which one lab found a high remanent polarisation (Y, La, Sr, Ba, Nd, Sm and Er) favour polar over monoclinic HfO2, at 6.25%, more than those with a low one (Al, Ga, In, Mg, Co and Ni): 42 of 42 pairs go the right way. This met our marks. The order within either group wasn't tested.", "Which way HfO2's phases move with more Y, Sr, Ba, Mg or Ce, against experiment: 5 of 6 go the right way. This met our marks. The wrong one is Mg's.", "Other dopants weren't checked, nor the effects of vacancies or strain.", "VASP's r²SCAN+rVV10 differs by 6% on 23 energies (of 36 meV per formula unit on average).", "In undoped crystals, on 33 energies (of 47 meV per formula unit on average), the differences from the RPA are 6% for r²SCAN+rVV10, 33% for r²SCAN, 13% for PBEsol, 35% for LDA and 50% for HSE06.", "A doped cell's stress-free phases are searched twice, the second time harder. So a lower form may remain.", "Another quasi-random arrangement of the dopants changed 84 energies between phases by 24% on average, and 28 meV per formula unit at most."], "doubts": ["Some of these results are doubtful; see the notes after them."], "energy_over_the_polar_phase_meV_per_formula_unit": {"monoclinic (P2₁/c)": {"r²SCAN+rVV10": -29.3, "r²SCAN": -46.4, "PBEsol": -45.3, "LDA": -33.4, "HSE06": -55.1, "methods_agree_on_the_sign": "yes"}, "antipolar orthorhombic (Pbca)": {"r²SCAN+rVV10": -18.2, "r²SCAN": -15.1, "PBEsol": -15.3, "LDA": -17.0, "HSE06": -12.9, "methods_agree_on_the_sign": "yes"}, "tetragonal (P4₂/nmc)": {"r²SCAN+rVV10": 33.0, "r²SCAN": 33.4, "PBEsol": 29.0, "LDA": 24.5, "HSE06": 28.1, "methods_agree_on_the_sign": "yes"}, "non-polar orthorhombic (Pbcn)": {"r²SCAN+rVV10": 74.4, "r²SCAN": 33.7, "PBEsol": 70.8, "HSE06": 13.3, "methods_agree_on_the_sign": "yes among these, but there is no value in LDA"}}, "lowest_of_these": {"r²SCAN+rVV10": "monoclinic", "r²SCAN": "monoclinic", "PBEsol": "monoclinic", "LDA": "monoclinic", "HSE06": "monoclinic"}, "r²SCAN+rVV10_over_the_polar_phase_in_two_other_quasi_random_arrangements_searched_once_meV_per_formula_unit": [{"monoclinic": -27.9, "antipolar": -19.3, "tetragonal": 38.1, "Pbcn": 57.8}, {"monoclinic": -29.2, "antipolar": -18.9, "tetragonal": 37.6, "Pbcn": 74.5}], "changes": {"from": "HfO2, stress-free", "the monoclinic (P2₁/c) phase's energy over the polar phase's, in meV per formula unit": {"r²SCAN+rVV10": 14.9, "r²SCAN": 15.3, "PBEsol": 15.5, "LDA": 16.2, "HSE06": 14.2, "methods_agree_on_the_sign": "yes"}, "the antipolar orthorhombic (Pbca) phase's energy over the polar phase's, in meV per formula unit": {"r²SCAN+rVV10": 1.6, "r²SCAN": 0.9, "PBEsol": 1.4, "LDA": 1.6, "HSE06": 0.5, "methods_agree_on_the_sign": "too close to tell"}, "the tetragonal (P4₂/nmc) phase's energy over the polar phase's, in meV per formula unit": {"r²SCAN+rVV10": -48.3, "r²SCAN": -49.3, "PBEsol": -46.3, "LDA": -43.8, "HSE06": -49.1, "methods_agree_on_the_sign": "yes"}, "the non-polar orthorhombic (Pbcn) phase's energy over the polar phase's, in meV per formula unit": {"r²SCAN+rVV10": 8.5, "r²SCAN": 13.3, "PBEsol": 8.2, "HSE06": 17.4, "methods_agree_on_the_sign": "yes among these, but there is no value in LDA"}, "the polar phase's gap, in eV": {"r²SCAN+rVV10": -1.02, "r²SCAN": -0.98, "PBEsol": -0.9, "LDA": -0.91, "HSE06": -1.11, "methods_agree_on_the_sign": "yes"}, "the polar phase's last filled and first empty levels, in eV": {"HSE06": [0.03, -1.08]}}, "phases": {"polar orthorhombic (Pca2₁)": {"search": "PET-MAD relaxed 91 starts, of which 91 kept this phase, and r²SCAN+rVV10 refined 12.", "r²SCAN+rVV10": {"a_b_c_A": [5.241, 5.024, 5.067], "volume_per_cation_site_A3": 33.35, "by_element": {"La": {"coordination": 6.3, "bond_A": 2.394, "bader_charge_e": 2.12}, "Hf": {"coordination": 6.7, "bond_A": 2.128, "bader_charge_e": 2.73}, "Sc": {"coordination": 6.7, "bond_A": 2.166, "bader_charge_e": 2.14}, "O": {"coordination": 3.4, "bond_A": 2.131, "bader_charge_e": -1.37}}, "mean_anion_shifts_from_fluorite_A": {"tetragonal_along_a": 0.345, "polar_along_c": 0.281, "antipolar_along_c": 0.284}, "rms_shift_from_the_pure_phase_A": 0.1}, "r²SCAN": {"a_b_c_A": [5.256, 5.037, 5.082]}, "PBEsol": {"a_b_c_A": [5.237, 5.024, 5.065]}, "LDA": {"a_b_c_A": [5.191, 4.983, 5.02]}, "gap_eV": {"r²SCAN+rVV10": 3.96, "r²SCAN": 4.0, "PBEsol": 3.48, "LDA": 3.46, "HSE06": 5.03}, "lowest_sites_found": [{"what": "anion vacancy", "bonded_sites": ["Hf", "Hf", "La"], "nearest_dopant_A": 2.0}]}, "monoclinic (P2₁/c)": {"search": "PET-MAD relaxed 91 starts, of which 91 kept this phase, and r²SCAN+rVV10 refined 12.", "r²SCAN+rVV10": {"a_b_c_A": [5.27, 5.101, 5.197], "angles_deg": [90.0, 90.0, 99.1], "volume_per_cation_site_A3": 34.5, "by_element": {"La": {"coordination": 5.7, "bond_A": 2.357, "bader_charge_e": 2.12}, "Hf": {"coordination": 6.6, "bond_A": 2.123, "bader_charge_e": 2.72}, "Sc": {"coordination": 6.6, "bond_A": 2.153, "bader_charge_e": 2.13}, "O": {"coordination": 3.4, "bond_A": 2.128, "bader_charge_e": -1.36}}}, "r²SCAN": {"a_b_c_A": [5.304, 5.126, 5.196], "angles_deg": [90.0, 90.0, 99.3]}, "PBEsol": {"a_b_c_A": [5.281, 5.109, 5.19], "angles_deg": [90.0, 90.0, 99.4]}, "LDA": {"a_b_c_A": [5.224, 5.06, 5.154], "angles_deg": [90.0, 90.0, 99.4]}, "gap_eV": {"r²SCAN+rVV10": 4.0, "r²SCAN": 4.06, "PBEsol": 3.52, "LDA": 3.46, "HSE06": 5.05}, "last_filled_and_first_empty_levels'_shifts_from_the_polar_phase_eV": {"HSE06": [0.05, 0.07]}, "lowest_sites_found": [{"what": "anion vacancy", "bonded_sites": ["Hf", "Hf", "La"], "nearest_dopant_A": 2.1}]}, "antipolar orthorhombic (Pbca)": {"search": "PET-MAD relaxed 91 starts, of which 91 kept this phase, and r²SCAN+rVV10 refined 5.", "r²SCAN+rVV10": {"a_b_c_A": [5.231, 4.998, 5.072], "volume_per_cation_site_A3": 33.16, "by_element": {"La": {"coordination": 6.3, "bond_A": 2.398, "bader_charge_e": 2.12}, "Hf": {"coordination": 6.7, "bond_A": 2.13, "bader_charge_e": 2.73}, "Sc": {"coordination": 6.7, "bond_A": 2.165, "bader_charge_e": 2.14}, "O": {"coordination": 3.4, "bond_A": 2.132, "bader_charge_e": -1.37}}}, "r²SCAN": {"a_b_c_A": [5.242, 5.014, 5.088]}, "PBEsol": {"a_b_c_A": [5.228, 4.998, 5.07]}, "LDA": {"a_b_c_A": [5.186, 4.955, 5.025]}, "gap_eV": {"r²SCAN+rVV10": 4.17, "r²SCAN": 4.26, "PBEsol": 3.68, "LDA": 3.62, "HSE06": 5.24}, "last_filled_and_first_empty_levels'_shifts_from_the_polar_phase_eV": {"HSE06": [-0.08, 0.13]}, "lowest_sites_found": [{"what": "anion vacancy", "bonded_sites": ["Hf", "Hf", "La"], "nearest_dopant_A": 2.0}]}, "tetragonal (P4₂/nmc)": {"search": "PET-MAD relaxed 99 starts, of which 95 kept this phase, and r²SCAN+rVV10 refined 18.", "r²SCAN+rVV10": {"a_b_c_A": [5.084, 5.081, 5.157], "volume_per_cation_site_A3": 33.3, "by_element": {"La": {"coordination": 7.9, "bond_A": 2.478, "bader_charge_e": 2.15}, "Hf": {"coordination": 6.6, "bond_A": 2.131, "bader_charge_e": 2.73}, "Sc": {"coordination": 7.6, "bond_A": 2.228, "bader_charge_e": 2.16}, "O": {"coordination": 3.4, "bond_A": 2.139, "bader_charge_e": -1.37}}, "rms_shift_from_the_pure_phase_A": 0.37, "share_of_Hf_and_Zr_with_eight_bonds_of_those_that_vacancies_allow": 0.34}, "r²SCAN": {"a_b_c_A": [5.097, 5.093, 5.179]}, "PBEsol": {"a_b_c_A": [5.082, 5.079, 5.151]}, "LDA": {"a_b_c_A": [5.039, 5.037, 5.097]}, "gap_eV": {"r²SCAN+rVV10": 4.75, "r²SCAN": 4.72, "PBEsol": 4.2, "LDA": 4.19, "HSE06": 5.93}, "last_filled_and_first_empty_levels'_shifts_from_the_polar_phase_eV": {"HSE06": [-0.06, 0.83]}, "lowest_sites_found": [{"what": "anion vacancy", "bonded_sites": ["Hf", "Hf", "Hf", "La"], "nearest_dopant_A": 2.1}]}, "non-polar orthorhombic (Pbcn)": {"search": "PET-MAD relaxed 91 starts, of which 91 kept this phase, and r²SCAN+rVV10 refined 4.", "r²SCAN+rVV10": {"a_b_c_A": [5.648, 4.946, 5.197], "volume_per_cation_site_A3": 36.3, "by_element": {"La": {"coordination": 5.5, "bond_A": 2.374, "bader_charge_e": 2.14}, "Hf": {"coordination": 5.8, "bond_A": 2.078, "bader_charge_e": 2.73}, "Sc": {"coordination": 5.8, "bond_A": 2.123, "bader_charge_e": 2.15}, "O": {"coordination": 2.9, "bond_A": 2.083, "bader_charge_e": -1.37}}}, "r²SCAN": {"a_b_c_A": [5.707, 4.933, 5.228]}, "PBEsol": {"a_b_c_A": [5.654, 4.945, 5.196]}, "gap_eV": {"r²SCAN+rVV10": 4.12, "r²SCAN": 4.08, "PBEsol": 3.71, "HSE06": 5.19}, "last_filled_and_first_empty_levels'_shifts_from_the_polar_phase_eV": {"HSE06": [-0.3, -0.14]}, "lowest_sites_found": [{"what": "anion vacancy", "bonded_sites": ["Hf", "Hf", "La"], "nearest_dopant_A": 2.0}]}}, "r²SCAN+rVV10_structure_of_the_polar_phase": {"cell_A": [[10.482, 0.0, 0.0], [0.0, 10.047, 0.0], [0.0, 0.0, 10.133]], "fractional_positions": {"La": "0.0025 0.9886 0.9998", "Hf": "0.0178 0.0105 0.4994; 0.9875 0.2444 0.2484; 0.9850 0.2446 0.7503; 0.0189 0.5145 0.0038; 0.0209 0.5053 0.4951; 0.9870 0.7366 0.2559; 0.9895 0.7316 0.7297; 0.2351 0.0105 0.2538; 0.2356 0.0110 0.7505; 0.2638 0.2415 0.0008; 0.2668 0.2419 0.5002; 0.2346 0.5083 0.7505; 0.2710 0.7404 0.0023; 0.2711 0.7417 0.4980; 0.5175 0.0116 0.0003; 0.5182 0.0118 0.4988; 0.4810 0.2437 0.2491; 0.4837 0.2417 0.7495; 0.5104 0.5064 0.0016; 0.5162 0.5098 0.5003; 0.4821 0.7409 0.2521; 0.4839 0.7434 0.7496; 0.7354 0.0138 0.2474; 0.7352 0.0124 0.7450; 0.7648 0.2475 0.0004; 0.7686 0.2422 0.4987; 0.7336 0.5067 0.2537; 0.7333 0.5096 0.7518; 0.7476 0.7359 0.0107; 0.7654 0.7429 0.5015", "Sc": "0.2359 0.5081 0.2513", "O": "0.1348 0.1450 0.1282; 0.1188 0.1477 0.3762; 0.1331 0.1447 0.6236; 0.1223 0.1553 0.8708; 0.0658 0.4143 0.1778; 0.1844 0.4093 0.4338; 0.0669 0.4141 0.6799; 0.1852 0.4166 0.9323; 0.1279 0.6567 0.1211; 0.1205 0.6459 0.3756; 0.1352 0.6451 0.6207; 0.1132 0.6511 0.8710; 0.0711 0.9097 0.2110; 0.1893 0.9158 0.4447; 0.0613 0.9142 0.6962; 0.1962 0.9062 0.9275; 0.3851 0.1030 0.1240; 0.3697 0.1065 0.3758; 0.3850 0.1057 0.6251; 0.3684 0.1053 0.8752; 0.3182 0.3387 0.1792; 0.4359 0.3396 0.4328; 0.3168 0.3404 0.6818; 0.4338 0.3391 0.9293; 0.3849 0.6082 0.1244; 0.3716 0.6063 0.3758; 0.3839 0.6056 0.6256; 0.3658 0.6066 0.8744; 0.3206 0.8425 0.1818; 0.4364 0.8428 0.4298; 0.3181 0.8400 0.6812; 0.4446 0.8393 0.9317; 0.6314 0.1469 0.1235; 0.6199 0.1454 0.3724; 0.6333 0.1483 0.6227; 0.6151 0.1440 0.8740; 0.5672 0.4097 0.1803; 0.6839 0.4111 0.4320; 0.5681 0.4135 0.6843; 0.6850 0.4179 0.9325; 0.6284 0.6416 0.1315; 0.6185 0.6471 0.3784; 0.6347 0.6466 0.6287; 0.6123 0.6441 0.8785; 0.5773 0.9043 0.1735; 0.6868 0.9110 0.4269; 0.5693 0.9116 0.6789; 0.7068 0.9130 0.9282; 0.8754 0.1188 0.1292; 0.8707 0.1031 0.3753; 0.8845 0.1074 0.6232; 0.8586 0.1221 0.8673; 0.8176 0.3450 0.1807; 0.9338 0.3401 0.4278; 0.8157 0.3433 0.6772; 0.9294 0.3550 0.9242; 0.8768 0.6065 0.1244; 0.8673 0.6066 0.3750; 0.8824 0.5995 0.6224; 0.8692 0.6458 0.8770; 0.8329 0.8511 0.1614; 0.9369 0.8352 0.4403; 0.8208 0.8416 0.6817"}}, "notes_on_the_results": {"doubts": ["The cell that is listed as tetragonal is so only on average. It has distorted with the cell's own period, and only 34% of the Hf and Zr that could have eight bonds keep them. An undistorted tetragonal phase would lie higher.", "In LDA, the Pbcn phase relaxed to a structure nearer to the polar phase. It ended 0.10 Å rms from the pure polar phase, with 0 atoms over 0.7 Å from its sites, and 6% of the way to the antipolar phase."]}, "run_times": ["one phase's search with PET-MAD, and its r²SCAN+rVV10 relaxations in our DFT code, 20 runs (95 atoms): 359 to 3,224 s each on 8 vCPUs (AMD EPYC, Intel Xeon).", "tighter r²SCAN+rVV10 relaxations of the phases in our DFT code, 15 runs (95 atoms): 67 to 242 s each on 8 vCPUs (AMD EPYC, AMD EPYC 9755, Intel Xeon).", "r²SCAN+rVV10 single points in our DFT code, with a search for lower electronic states and Bader charges (95 atoms): 2,988 s on 8 vCPUs (Intel Xeon).", "the phases, bands and saddle relaxed again in r²SCAN, in our DFT code, with steps from PET-MAD (95 atoms): 2,456 s on 8 vCPUs (Intel Xeon).", "tighter r²SCAN relaxations of the phases in our DFT code (95 atoms): 920 s on 8 vCPUs (Intel Xeon).", "r²SCAN single points in our DFT code, with a search for lower electronic states (95 atoms): 686 s on 8 vCPUs (AMD EPYC).", "the phases, bands and saddle relaxed again in PBEsol, in our DFT code, with steps from PET-MAD (95 atoms): 1,392 s on 8 vCPUs (AMD EPYC).", "tighter PBEsol relaxations of the phases in our DFT code (95 atoms): 281 s on 8 vCPUs (Intel Xeon).", "PBEsol single points in our DFT code, with a search for lower electronic states (95 atoms): 235 s on 8 vCPUs (AMD EPYC).", "the phases, bands and saddle relaxed again in LDA, in our DFT code, with steps from PET-MAD (95 atoms): 4,421 s on 8 vCPUs (Intel Xeon).", "tighter LDA relaxations of the phases in our DFT code (95 atoms): 137 s on 8 vCPUs (AMD EPYC).", "LDA single points in our DFT code, with a search for lower electronic states (95 atoms): 135 s on 8 vCPUs (AMD EPYC).", "HSE06 single points in our DFT code, with a search for lower electronic states (95 atoms): 3,193 s on 16 vCPUs (Intel Xeon).", "r²SCAN+rVV10 single points in our DFT code, with a search for lower electronic states, 3 runs (95 atoms): 287 to 792 s each on 8 vCPUs (AMD EPYC, Intel Xeon).", "HSE06 single points in our DFT code, with a search for lower electronic states (95 atoms): 112 s on one H100."]}